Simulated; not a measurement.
{"formula": "As2Se3", "space_group": "P2_1/c", "property": "point defect", "of": {"defect": "interstitial Cu"}, "method": {"name": "r²SCAN+rVV10 supercell at one k-point, searched from several starting structures in PBEsol, corrected for its size, and set against HSE06's band edges, with the energies of the states that are stable or nearly so from a larger supercell of 120 atoms", "program": "VASP 6.6.1, with our DFT code for the band edges and the permittivity, and pydefect 0.10.1 for the correction", "known_error": "Twenty-nine levels of Ti to Cu, nearly all in tetrahedral semiconductors, were 0.2 eV from measured ones on average, but both in gaps of over 3.5 eV were 0.8 too high; formation energies were 0.5 eV off for Schottky and Frenkel pairs, nearly all in halides, and a like calculation of neutral oxygen vacancies was 0.8 eV off; those tests had no larger supercell."}, "notes": ["Charges from +3 to −1 were calculated, in a supercell of 60 atoms whose images lie 10.0 Å apart. There, at one mean-value k-point, away from Γ, VASP relaxed 62 defect structures with PBEsol, and then, with r²SCAN+rVV10, the best at each charge that the defect held. A relaxation stops, often at its first step in the second functional, once it is predicted to gain under 4 meV more in the first or 8 meV in the second, and that gain is counted. One that runs out of steps may have up to 50 meV left. The size correction (after Kumagai and Oba) uses a static permittivity of 7.4 to 14.9 by axis.", "Only its likeliest places were calculated, so a lower one may have been missed. Only the nearest neighbours are listed, so longer bonds may be left out.", "The remaining notes are on the crystal's structure and ground state.", "The gap in r²SCAN+rVV10 is typically 20 to 30% too narrow, by our tests."], "caution": "Some of these results are doubtful; see the notes after them.", "structure": {"cell": {"a": 4.327, "b": 10.001, "c": 12.799, "beta": 109.23}, "sites": [["As", "4e", 0.1074, 0.1756, 0.4892], ["As", "4e", 0.374, 0.1972, 0.7646], ["Se", "4e", 0.1291, 0.6195, 0.5972], ["Se", "4e", 0.3164, 0.0914, 0.3468], ["Se", "4e", 0.4409, 0.7022, 0.3782]], "relaxed_in": "r²SCAN+rVV10", "starting_structure": "a measured one from the Crystallography Open Database"}, "values": {"host_band_gap_eV": 2.0, "stable_charges": [1, -1], "transition_levels": [{"charges": "+1/-1", "above_valence_band_eV": 1.6, "below_conduction_band_eV": 0.4}], "formation_energy_with_fermi_level_at_valence_band_top_eV": {"+2": -0.47, "+1": -0.49, "-1": 2.72}, "formation_energy_with_fermi_level_in_mid_gap_eV": 0.51, "growth_for_these_energies": {"favours_the_defect": "most", "chemical_potentials_from_elements_at_0_K_eV": {"Cu": -0.22}, "in_equilibrium_with": ["solid CuAsSe from the Materials Project", "solid Cu₃AsSe₄ from the Materials Project"]}}, "ground_state": {"method": "r²SCAN+rVV10", "program": "our DFT code", "energy_above_hull_meV_per_atom": 0, "magnetic_order": "none"}, "notes_on_the_results": {"notes": ["Aligned by the mean electrostatic potential, HSE06's valence-band top lies 0.24 eV below r²SCAN+rVV10's, and its conduction-band bottom 0.27 eV above r²SCAN+rVV10's, whose gap is 1.49 eV with the supercell's settings. Unless it is said below, a deep level stays put while those edges move, so its depth changes by that edge's shift.", "With r²SCAN+rVV10, VASP also relaxed the states that are stable or nearly so in a larger supercell, of 120 atoms whose images lie 15.7 Å apart, and corrected them likewise. That changed their energies by +0.02 eV at +2, −0.01 eV at +1 and +0.02 eV at −1. The results include those changes, while the structures and any other state's energy are the first cell's. Counting from the valence-band top, the first cell alone gave (+2/+1) at 0.01 eV; (+1/−1) at 1.58 eV.", "The level (+1/−1) takes more than one electron at once (negative U), and there the charge 0 lies 0.32 eV higher by a hydrogen-like estimate.", "At a charge of +1, it has 3 Se at 2.38 to 2.44 Å and 1 As at 2.41 Å. At a charge of −1, it has 1 As at 2.32 Å and 3 Se at 2.37 to 2.66 Å, and one Se atom has moved 0.8 Å away from it.", "At a charge of +3 it or the atoms near it can rearrange, but the best such structure that was found misses being stable by 0.72 eV where it comes nearest: it has 6 Se at 2.44 to 2.95 Å.", "From its element at 0 K, whatever else that would form, it costs 0.22 eV less.", "At a charge of +1 and −1 at least one starting structure didn't settle, or rearranged the whole cell, and is left out. Where Cu has a partly filled d or f shell, its levels are less sure, since r²SCAN misplaces such a shell.", "These numbers aren't settled, and are only for information. With the Fermi level at the valence-band top, the formation energy came out at 0.23 eV at a charge of +3.", "With the Fermi level less than 0.49 eV above the valence-band top its energy is below zero, so it would form until it had pushed the Fermi level back.", "The functionals r²SCAN+rVV10, HSE06 and DD-RSH-CAM agree that this defect can turn positive (a donor level) or negative (an acceptor level), but not on its charges: in r²SCAN+rVV10 and HSE06 it is stable at a charge of +1 and −1; in DD-RSH-CAM at +2, +1 and −1. A level counts here however deep it is, and needn't dope the crystal. The one level that can be compared is (+1/−1): r²SCAN+rVV10, HSE06 and DD-RSH-CAM put it 80%, 85% and 84% of the way up their gaps, and differ by 5% of the gap. These results aren't independent: each hybrid starts from r²SCAN+rVV10's structures and spins and tries no other charge, and r²SCAN+rVV10 takes HSE06's band edges."]}, "run_times": {"this_property": ["Our DFT code, r²SCAN single point (20 atoms, 20 k-points): 11 s on 4 vCPUs (AMD EPYC).", "Our DFT code, r²SCAN single point (20 atoms, 84 k-points): 28 s on 16 vCPUs (Intel Xeon).", "Our DFT code, r²SCAN single point with band energies, 4 runs (20 atoms): from 7 s (48 k-points, bands at 4 k-points) to 19 s (20 k-points, bands at 61 k-points) on 16 vCPUs, summing to 57 s.", "Our DFT code, HSE06 single point with band energies (20 atoms, 24 k-points, bands at 6 k-points): 3.5 min on 32 vCPUs (AMD EPYC).", "Our DFT code, r²SCAN DFPT Γ-point phonons, permittivity and Born charges with their ground state (20 atoms, 45 k-points, 140-point k-mesh for the density and further k-points of its own for the field's response): 4.2 min on 16 vCPUs (AMD EPYC).", "pydefect, finite-size charge corrections, 66 runs: 2 to 4 s each on 4 vCPUs (AMD EPYC), summing to 3.2 min.", "Its runs, timed or not, include those on the perfect crystal, and any on an element, but not those behind its hull of competing phases."]}}